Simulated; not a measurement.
{"material": "amorphous SiO₂/largely crystalline HfO₂ with an oxide layer of 50% Ca and 50% Mg", "family": "dipole layers between amorphous silica and largely crystalline hafnia", "design": {"dopant": "Mg", "codopant": "Ca", "share": 50}, "added_cations_1e14_per_cm2": {"Ca": 3.63, "Mg": 3.63}, "method": "Learned potentials made this structure. NEP89 quenched the two films, and PET-MAD relaxed them, and then, with every mass set to 25 u, melted the middle of the stack at 5000 K, held it at 3200 K for 4.5 ps, cooled it to 1400 K in 9 ps and then to 100 K, and relaxed it. r²SCAN at 500 eV (PAW, Γ point, dipole correction) then relaxed it for up to 12 steps, towards 0.12 eV/Å. Atoms tagged 0 stayed where the potentials put them, and those tagged 2 moved as one body. The undoped stacks' and crystalline oxides' values were calculated beforehand in the DFT code, with the same PAW files. A threshold shift is the vacuum step of a blank, which is the same stack with a layer of HfO₂, less this stack's.", "check_against_measurements": "This method missed its check: for six elements, differences between mean shifts were 0.32 V off, where 0.25 was allowed and predicting no change gives 0.44. That supports a large change's direction, and not its size. The other quantities are unchecked. No measured shift was compared for Ca.", "limits": "There is no silicon channel, gate metal or fixed charge, and the layer was put at the interface by hand. The potentials have no explicit long-range electrostatics. PET-MAD's energies favour large dipoles more than r²SCAN's do, so it probably exaggerates differences between layers. The slab's free faces can set its gap. The melt's height is fixed by an assumed volume for each oxide, which the added thickness mostly repeats.", "note": "This is one small glass. Its step scatters from glass to glass by 0.6 to 1.2 V, depending on the layer, so only the mean of many is a prediction. A state's shares are as the DFT code divides it among the atoms, and another division would give other shares.", "zero_of_the_shifts": "The blank only adds HfO₂ to HfO₂, which should shift nothing, yet its vacuum step lies 0.26 ± 0.05 V from that of the stack with no layer, for an unknown cause. So the zero of these shifts is unsure by about that much, and those from the blank were mostly more negative than the measured ones.", "threshold_shift_of_all_cells_V": {"mean": -0.598, "standard_error": 0.076, "cells": 128, "mean_from_the_stack_with_no_layer": -0.333}, "r2SCAN": {"vacuum_step_hafnia_less_silica_eV": -1.197, "slab_gap_eV": 4.492, "highest_filled_state_shares": {"Si": 0.0, "O": 0.95, "Hf": 0.05, "Ca": 0.0, "Mg": 0.0}, "lowest_empty_state_shares": {"Si": 0.07, "O": 0.61, "Hf": 0.14, "Ca": 0.11, "Mg": 0.07}, "threshold_shift_V": -0.598, "largest_force_left_eV_per_angstrom": 0.112, "dopants": {"Ca": {"effective_coordination_number": 4.62, "oxygen_bond_angstrom": 2.372, "share_of_its_oxygens_on_Si": 0.58, "share_of_its_oxygens_on_Hf": 0.58}, "Mg": {"effective_coordination_number": 4.44, "oxygen_bond_angstrom": 2.03, "share_of_its_oxygens_on_Si": 0.72, "share_of_its_oxygens_on_Hf": 0.44}}, "Si_O_Si_bridges": 42, "oxygens_on_one_Si": 12, "O_O_bonds": 0}, "structure_from_the_learned_potentials": {"cell_angstrom": [10.5, 10.5, 28.0], "elements": "Si O O Si O O Si O O O O O O O O O O O Si Si O Si O O O O Si Si O O Si O O Si Si O Si O Si Si O O O O Si Si O O O O O O O Si Si O O O Si Si Si O O Si O O O Si O O O Si O O O O Hf O O O O Hf O O O O Hf O O O O O O Hf O Hf O O Hf O O O O Hf Hf Hf Hf Hf O Hf Hf Hf Hf O Hf Hf Hf O Hf O O O O Hf O Hf O O O O O O O O O O Hf O O Hf O Hf O O O O O O Ca Mg Mg O Mg Ca Ca Ca O O Mg O", "tags": "0010011010001101100100001001101110110010011110000110110111001001011101011112112111121122221212222122122211212111212211221112211122121222112221121111111111111111", "positions_angstrom": [[9.808, 4.388, 5.975], [6.827, 3.411, 7.769], [9.72, 6.378, 12.158], [0.954, 9.727, 6.423], [6.502, 7.398, 5.427], [5.003, 6.945, 9.901], [2.95, 4.508, 9.205], [2.878, 5.903, 8.331], [8.586, 7.667, 9.746], [0.759, 0.532, 5.437], [5.803, 4.938, 5.979], [9.678, 7.114, 7.431], [6.213, 4.626, 9.982], [5.953, 3.181, 12.605], [9.866, 4.404, 7.59], [3.004, 8.363, 9.108], [10.024, 0.936, 11.898], [4.779, 7.23, 7.264], [6.358, 0.833, 6.411], [9.87, 10.146, 10.871], [8.28, 4.0, 5.581], [10.03, 7.358, 5.867], [0.396, 3.266, 5.483], [7.738, 0.859, 7.309], [0.059, 3.331, 12.833], [0.888, 8.255, 5.742], [6.811, 3.658, 6.173], [8.908, 6.441, 10.795], [0.811, 9.522, 10.304], [4.859, 0.7, 7.127], [10.387, 4.132, 9.096], [5.117, 5.678, 12.262], [6.448, 0.529, 12.232], [3.263, 0.778, 7.561], [5.808, 3.41, 9.038], [3.165, 4.723, 10.745], [3.914, 7.117, 8.607], [10.159, 9.804, 7.445], [5.79, 1.864, 11.631], [6.037, 6.415, 6.622], [4.265, 3.652, 8.588], [0.53, 6.056, 16.916], [6.087, 2.14, 10.045], [1.48, 3.896, 8.907], [5.875, 5.924, 10.826], [0.844, 1.93, 6.288], [7.196, 6.24, 7.781], [6.655, 10.052, 5.43], [10.175, 5.834, 5.301], [1.722, 1.84, 11.205], [9.653, 5.384, 9.829], [2.39, 1.992, 6.851], [2.006, 7.398, 11.407], [2.988, 1.003, 10.748], [7.415, 8.677, 5.824], [9.31, 9.069, 11.925], [10.008, 2.933, 10.16], [3.212, 1.0, 9.162], [9.21, 0.554, 7.956], [8.287, 7.394, 8.199], [0.205, 2.4, 11.547], [6.299, 2.237, 5.566], [8.869, 8.301, 5.18], [2.206, 8.688, 10.49], [10.222, 1.77, 7.487], [7.381, 6.226, 11.378], [4.19, 1.515, 11.694], [5.076, 4.379, 13.362], [7.6, 8.695, 7.466], [9.08, 0.23, 9.556], [2.43, 9.941, 7.091], [2.171, 8.098, 14.416], [2.751, 3.038, 18.623], [9.668, 3.007, 18.834], [6.254, 5.64, 19.176], [6.22, 9.334, 22.809], [4.389, 1.972, 18.731], [3.467, 7.165, 14.123], [2.722, 9.337, 22.811], [0.773, 3.252, 16.763], [1.05, 8.757, 18.188], [9.479, 7.028, 15.654], [6.165, 0.592, 19.17], [4.466, 6.932, 20.807], [9.694, 9.284, 15.361], [5.74, 8.361, 13.139], [4.465, 2.934, 22.383], [9.718, 6.896, 22.768], [0.968, 9.656, 20.998], [2.718, 4.082, 22.82], [5.983, 3.028, 18.216], [6.216, 1.641, 22.754], [0.838, 7.084, 14.438], [2.719, 0.271, 21.278], [0.96, 1.686, 20.798], [6.22, 0.272, 21.281], [4.464, 1.681, 20.797], [3.507, 4.31, 13.672], [9.72, 0.276, 21.284], [9.72, 9.339, 22.816], [9.735, 5.765, 19.162], [4.469, 9.654, 20.992], [7.969, 1.685, 20.802], [4.47, 8.188, 22.387], [0.994, 2.073, 18.522], [9.759, 9.869, 17.393], [0.966, 2.934, 22.388], [9.641, 4.31, 17.21], [6.213, 4.082, 22.811], [0.966, 6.845, 18.658], [7.894, 6.806, 18.722], [7.837, 1.918, 18.507], [7.971, 8.188, 22.388], [5.129, 6.189, 16.701], [6.216, 5.522, 21.287], [2.717, 5.523, 21.293], [4.661, 6.788, 18.528], [9.653, 5.008, 15.14], [0.969, 8.19, 22.393], [9.716, 1.643, 22.758], [1.651, 9.198, 13.319], [2.6, 0.532, 19.165], [6.026, 8.86, 15.765], [9.718, 5.526, 21.294], [7.972, 6.934, 20.806], [5.673, 7.184, 14.75], [9.716, 0.477, 19.091], [6.445, 8.179, 18.628], [7.969, 4.408, 21.001], [7.972, 9.657, 20.995], [2.771, 6.076, 19.024], [2.719, 6.895, 22.764], [2.369, 9.075, 15.683], [2.714, 1.64, 22.749], [0.968, 4.409, 21.006], [6.222, 6.892, 22.758], [5.947, 9.766, 17.506], [9.15, 7.98, 17.603], [4.464, 4.405, 20.996], [7.966, 2.936, 22.388], [9.716, 4.085, 22.82], [2.637, 9.883, 17.485], [7.847, 0.232, 17.242], [0.964, 6.937, 20.81], [0.916, 0.603, 16.943], [3.182, 9.881, 11.167], [8.058, 5.773, 17.012], [7.812, 7.143, 14.552], [8.522, 4.767, 13.327], [4.89, 9.781, 12.253], [3.088, 5.911, 12.247], [4.348, 0.622, 17.155], [6.457, 4.506, 16.77], [7.734, 9.331, 13.577], [1.406, 4.612, 14.927], [0.713, 0.248, 14.53], [6.063, 4.907, 14.551], [4.078, 8.636, 18.021], [0.338, 7.874, 12.53], [8.069, 3.099, 16.841]]}, "structure_after_r2SCAN": {"cell_angstrom": [10.5, 10.5, 28.0], "elements": "Si O O Si O O Si O O O O O O O O O O O Si Si O Si O O O O Si Si O O Si O O Si Si O Si O Si Si O O O O Si Si O O O O O O O Si Si O O O Si Si Si O O Si O O O Si O O O Si O O O O Hf O O O O Hf O O O O Hf O O O O O O Hf O Hf O O Hf O O O O Hf Hf Hf Hf Hf O Hf Hf Hf Hf O Hf Hf Hf O Hf O O O O Hf O Hf O O O O O O O O O O Hf O O Hf O Hf O O O O O O Ca Mg Mg O Mg Ca Ca Ca O O Mg O", "tags": "0010011010001101100100001001101110110010011110000110110111001001011101011112112111121122221212222122122211212111212211221112211122121222112221121111111111111111", "positions_angstrom": [[9.808, 4.388, 5.975], [6.827, 3.411, 7.769], [9.738, 6.413, 12.141], [0.954, 9.727, 6.423], [6.502, 7.398, 5.427], [5.005, 7.009, 9.886], [2.962, 4.515, 9.208], [2.878, 5.903, 8.331], [8.568, 7.679, 9.739], [0.759, 0.532, 5.437], [5.803, 4.938, 5.979], [9.678, 7.114, 7.431], [6.189, 4.703, 9.935], [5.884, 3.305, 12.593], [9.866, 4.404, 7.59], [3.004, 8.382, 9.049], [10.046, 0.968, 11.86], [4.779, 7.23, 7.264], [6.358, 0.833, 6.411], [9.884, 10.194, 10.812], [8.28, 4.0, 5.581], [10.03, 7.358, 5.867], [0.396, 3.266, 5.483], [7.738, 0.859, 7.309], [0.121, 3.295, 12.868], [0.888, 8.255, 5.742], [6.811, 3.658, 6.173], [8.923, 6.462, 10.782], [0.818, 9.616, 10.193], [4.859, 0.7, 7.127], [10.401, 4.161, 9.091], [5.109, 5.795, 12.219], [6.5, 0.692, 12.245], [3.263, 0.778, 7.561], [5.81, 3.454, 9.03], [3.188, 4.77, 10.742], [3.914, 7.117, 8.607], [10.159, 9.804, 7.445], [5.788, 1.981, 11.637], [6.037, 6.415, 6.622], [4.265, 3.652, 8.588], [0.486, 6.372, 16.704], [6.094, 2.214, 10.055], [1.489, 3.901, 8.922], [5.89, 5.994, 10.799], [0.844, 1.93, 6.288], [7.196, 6.24, 7.781], [6.655, 10.052, 5.43], [10.175, 5.834, 5.301], [1.746, 1.884, 11.191], [9.686, 5.428, 9.808], [2.39, 1.992, 6.851], [1.945, 7.448, 11.293], [2.996, 1.031, 10.722], [7.415, 8.677, 5.824], [9.29, 9.106, 11.812], [10.008, 2.979, 10.168], [3.226, 1.052, 9.145], [9.21, 0.554, 7.956], [8.287, 7.394, 8.199], [0.226, 2.437, 11.532], [6.299, 2.237, 5.566], [8.869, 8.301, 5.18], [2.194, 8.75, 10.41], [10.222, 1.77, 7.487], [7.406, 6.202, 11.364], [4.21, 1.511, 11.681], [5.049, 4.532, 13.337], [7.6, 8.695, 7.466], [9.045, 0.28, 9.545], [2.43, 9.941, 7.091], [2.171, 8.399, 14.17], [2.699, 3.425, 18.34], [9.612, 3.376, 18.621], [6.179, 6.064, 18.888], [6.149, 9.767, 22.513], [4.335, 2.359, 18.429], [3.47, 7.468, 13.866], [2.651, 9.77, 22.515], [0.7, 3.597, 16.556], [1.032, 9.155, 17.851], [9.481, 7.336, 15.437], [6.103, 0.969, 18.862], [4.395, 7.364, 20.511], [9.664, 9.584, 15.083], [5.826, 8.461, 12.832], [4.394, 3.366, 22.087], [9.647, 7.328, 22.472], [0.897, 10.089, 20.702], [2.647, 4.515, 22.524], [5.936, 3.409, 17.957], [6.145, 2.074, 22.458], [0.868, 7.354, 14.298], [2.648, 0.704, 20.981], [0.89, 2.118, 20.502], [6.149, 0.705, 20.985], [4.393, 2.114, 20.501], [3.489, 4.498, 13.662], [9.649, 0.708, 20.988], [9.649, 9.772, 22.52], [9.663, 6.161, 18.896], [4.398, 10.087, 20.696], [7.898, 2.118, 20.506], [4.399, 8.62, 22.091], [0.946, 2.437, 18.253], [9.727, 10.237, 17.079], [0.895, 3.366, 22.092], [9.585, 4.673, 17.031], [6.142, 4.515, 22.514], [0.892, 7.268, 18.386], [7.827, 7.21, 18.441], [7.799, 2.262, 18.224], [7.9, 8.621, 22.092], [5.07, 6.578, 16.439], [6.146, 5.955, 20.991], [2.646, 5.956, 20.997], [4.588, 7.217, 18.244], [9.636, 5.313, 14.947], [0.898, 8.622, 22.097], [9.645, 2.076, 22.462], [1.56, 9.411, 13.042], [2.543, 0.926, 18.857], [5.997, 9.226, 15.424], [9.647, 5.958, 20.998], [7.901, 7.366, 20.51], [5.685, 7.461, 14.53], [9.644, 0.851, 18.783], [6.398, 8.585, 18.285], [7.898, 4.84, 20.705], [7.902, 10.089, 20.699], [2.701, 6.513, 18.736], [2.648, 7.327, 22.468], [2.422, 9.47, 15.351], [2.643, 2.073, 22.453], [0.897, 4.842, 20.71], [6.151, 7.325, 22.462], [5.894, 10.164, 17.167], [9.157, 8.34, 17.36], [4.393, 4.838, 20.7], [7.896, 3.369, 22.092], [9.645, 4.517, 22.524], [2.601, 10.301, 17.151], [7.803, 0.595, 16.926], [0.893, 7.369, 20.514], [0.861, 0.975, 16.619], [3.204, 9.91, 11.079], [8.012, 6.123, 16.778], [7.788, 7.391, 14.379], [8.378, 4.89, 13.319], [4.943, 9.924, 12.118], [3.097, 6.07, 12.167], [4.307, 1.032, 16.825], [6.41, 4.854, 16.563], [7.742, 9.579, 13.457], [1.335, 4.813, 14.744], [0.669, 0.567, 14.176], [6.082, 5.081, 14.466], [4.039, 9.062, 17.715], [0.306, 7.964, 12.41], [8.038, 3.444, 16.589]]}, "run_times": ["melt and quench of 2 cells with the learned potential PET-MAD, 64 runs (160 atoms): 2,110 to 10,808 s each on 4 vCPUs (AMD EPYC, Intel Xeon).", "r²SCAN relaxation, 128 runs (160 atoms): 82 to 822 s each on 16 vCPUs (AMD EPYC, Intel Xeon).", "HSE06 single point, 4 runs (160 atoms): 378 to 899 s each on 16 vCPUs (AMD EPYC, Intel Xeon)."]}